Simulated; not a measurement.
{"series": "Al(N(CH3)2)2* → Al(N(CH3)2)* + N(CH3)2*, on the clean faces of conductors", "what_changes": "the face", "about": "These values are gathered from the members' own records, and the series may have further members that aren't given here. A pair of members is compared in the methods that have both. The methods disagree on it if two put it in opposite orders, each by more than any stated margin, and it's otherwise too close to tell if one is within that margin. Signs are counted likewise. A percentage is null where the mean size is within the margin. Agreement between methods doesn't show that they're right.", "quantities": [{"quantity": "the reaction's energy, in eV", "methods_and_checks": ["Plane-wave PAW DFT. rev-vdW-DF2 made the structures and vibrations, from starts that learned potentials proposed, and r²SCAN+rVV10, optB88-vdW and RPBE are single points on those structures. optB88-vdW is close kin to rev-vdW-DF2, so their agreement shows little, and RPBE has no dispersion, so it binds large fragments too weakly. A star marks what is adsorbed. Each fragment is alone in its cell on a clean face, where a film that grows is crowded and rough. Energies are electronic, with no zero-point energy unless they say so. Against 9 binding energies of H, O and small molecules on Ru, Rh and Ir, derived from measurements, the mean absolute error was 0.33 eV (29% of the mean size) in rev-vdW-DF2, 0.49 (43%) in r²SCAN+rVV10, 0.33 (29%) in optB88-vdW and 0.29 (25%) in RPBE. In rev-vdW-DF2, all of them were too strong. RPBE's error is mostly that of NH₃ and two alkanes, which it binds too weakly or not at all. In rev-vdW-DF2, 7 differences between them of over 0.2 eV (0.61 on average) were 25% off, and 100% had the right sign. So rev-vdW-DF2 missed our pass mark (0.2 eV and 25%, with differences under 50% off and 85% right in sign). Trends between faces are barely tested. No measured case had a halogen, a precursor or a large ligand, or was on Mo or a compound. In all 26 whole reactions that were checked against tabulated enthalpies (of metal halides, carbonyls and RuO₄), all four methods put the way from the gaseous precursor to the film too far uphill, by a mean 1.6 to 1.9 eV a molecule (47% to 57% of the mean size). Their spread doesn't show this error, and how it's shared among the steps is unknown."], "members": [{"member": "Al₃Sc(111)", "rev-vdW-DF2": 0.39, "r²SCAN+rVV10": 0.32, "optB88-vdW": 0.43, "RPBE": 0.24}, {"member": "Al₃Ta(110)", "rev-vdW-DF2": 0.5, "r²SCAN+rVV10": 0.61, "optB88-vdW": 0.5, "RPBE": 0.5}, {"member": "Al₃Ti(110)", "rev-vdW-DF2": 0.6, "r²SCAN+rVV10": 0.65, "optB88-vdW": 0.63, "RPBE": 0.62}, {"member": "CoAl(110)", "rev-vdW-DF2": 0.07, "r²SCAN+rVV10": -0.19, "optB88-vdW": 0.17, "RPBE": -0.06}, {"member": "D0₂₃-ZrAl₃(110)", "rev-vdW-DF2": 0.03, "r²SCAN+rVV10": -0.01, "optB88-vdW": 0.06, "RPBE": 0.03}, {"member": "IrAl(110)", "rev-vdW-DF2": 0.54, "r²SCAN+rVV10": 0.43, "optB88-vdW": 0.66, "RPBE": 0.31}, {"member": "NiAl(100)", "rev-vdW-DF2": -0.15, "r²SCAN+rVV10": -0.14, "optB88-vdW": -0.14, "RPBE": -0.14}, {"member": "NiAl(110)", "rev-vdW-DF2": 0.81, "r²SCAN+rVV10": 0.84, "optB88-vdW": 0.83, "RPBE": 0.53}, {"member": "Ni₂Al₃(10-11)", "rev-vdW-DF2": -0.12, "r²SCAN+rVV10": -0.09, "optB88-vdW": -0.11, "RPBE": -0.24}, {"member": "RhAl(110)", "rev-vdW-DF2": 0.41, "r²SCAN+rVV10": 0.31, "optB88-vdW": 0.51, "RPBE": 0.2}, {"member": "RuAl(100)", "rev-vdW-DF2": 0.53, "r²SCAN+rVV10": 0.81, "optB88-vdW": 0.52, "RPBE": 0.42}, {"member": "RuAl(110)", "rev-vdW-DF2": 0.24, "r²SCAN+rVV10": 0.25, "optB88-vdW": 0.25, "RPBE": -0.16}, {"member": "γ-TiAl(110)", "rev-vdW-DF2": 0.62, "r²SCAN+rVV10": 0.71, "optB88-vdW": 0.65, "RPBE": 0.68}, {"member": "η₂-CuAl(001)", "rev-vdW-DF2": 0.45, "r²SCAN+rVV10": 0.63, "optB88-vdW": 0.42, "RPBE": 0.38}, {"member": "θ-CuAl₂(001)", "rev-vdW-DF2": 0.31, "r²SCAN+rVV10": 0.15, "optB88-vdW": 0.43, "RPBE": 0.31}, {"member": "θ-CuAl₂(101)", "rev-vdW-DF2": -0.12, "r²SCAN+rVV10": -0.28, "optB88-vdW": -0.08, "RPBE": -0.19}], "agreement": {"margin": 0.05, "all methods but RPBE": {"on_each_member's_sign": {"agree": 14, "disagree": 1, "too_close_to_tell": 1}, "on_each_pair's_order": {"agree": 93, "disagree": 10, "too_close_to_tell": 17}}, "all methods": {"on_each_member's_sign": {"agree": 13, "disagree": 2, "too_close_to_tell": 1}, "on_each_pair's_order": {"agree": 83, "disagree": 17, "too_close_to_tell": 20}}, "r²SCAN+rVV10 against rev-vdW-DF2": {"on_each_member's_sign": {"agree": 14, "disagree": 1, "too_close_to_tell": 1}, "on_each_pair's_order": {"agree": 100, "disagree": 5, "too_close_to_tell": 15}, "mean_difference": -0.00688, "mean_absolute_difference_as_percent_of_the_mean_size": 28.7, "mean_absolute_difference_in_changes_between_members_as_percent_of_their_mean_size": 45.9}, "optB88-vdW against rev-vdW-DF2": {"on_each_member's_sign": {"agree": 15, "disagree": 0, "too_close_to_tell": 1}, "on_each_pair's_order": {"agree": 102, "disagree": 0, "too_close_to_tell": 18}, "mean_difference": 0.0387, "mean_absolute_difference_as_percent_of_the_mean_size": 11.9, "mean_absolute_difference_in_changes_between_members_as_percent_of_their_mean_size": 15.0}, "RPBE against rev-vdW-DF2": {"on_each_member's_sign": {"agree": 13, "disagree": 2, "too_close_to_tell": 1}, "on_each_pair's_order": {"agree": 97, "disagree": 7, "too_close_to_tell": 16}, "mean_difference": -0.105, "mean_absolute_difference_as_percent_of_the_mean_size": 31.6, "mean_absolute_difference_in_changes_between_members_as_percent_of_their_mean_size": 41.5}}}, {"quantity": "the barrier, as the rise from the reactants to the highest of them, the top and the products, in eV", "methods_and_checks": ["Plane-wave PAW DFT. rev-vdW-DF2 made the structures and vibrations, from starts that learned potentials proposed, and r²SCAN+rVV10, optB88-vdW and RPBE are single points on those structures. optB88-vdW is close kin to rev-vdW-DF2, so their agreement shows little, and RPBE has no dispersion, so it binds large fragments too weakly. A star marks what is adsorbed. Each fragment is alone in its cell on a clean face, where a film that grows is crowded and rough. Energies are electronic, with no zero-point energy unless they say so. Against 15 barriers of small molecules on Ru, Rh, Ir and NiAl, derived from measurements (three are those of functionals that match molecular beams, one of them RPBE), the mean absolute error was 0.41 eV (46% of the mean size) in rev-vdW-DF2, 0.50 (55%) in r²SCAN+rVV10, 0.35 (39%) in optB88-vdW and 0.16 (18%) in RPBE. On average rev-vdW-DF2 put the 7 from the gas 0.56 eV (77%) too low, the 5 splittings on the surface 0.29 eV (31%) too low and the 3 recombinations 0.28 eV (22%) too high. In rev-vdW-DF2, 29 differences between them of over 0.2 eV (0.87 on average) were 58% off, and 86% had the right sign. So rev-vdW-DF2 missed our pass mark (0.2 eV and 25%, with differences under 50% off and 85% right in sign). RPBE met it. Trends between faces are barely tested. No measured case had a halogen, a precursor or a large ligand, or was on Mo or a silicide. In all 26 whole reactions that were checked against tabulated enthalpies (of metal halides, carbonyls and RuO₄), all four methods put the way from the gaseous precursor to the film too far uphill, by a mean 1.6 to 1.9 eV a molecule (47% to 57% of the mean size). Their spread doesn't show this error, and how it's shared among the steps is unknown."], "members": [{"member": "Al₃Sc(111)", "rev-vdW-DF2": 0.73, "r²SCAN+rVV10": 0.77, "optB88-vdW": 0.74, "RPBE": 0.59}, {"member": "Al₃Ta(110)", "rev-vdW-DF2": 1.03, "r²SCAN+rVV10": 1.17, "optB88-vdW": 1.02, "RPBE": 1.03}, {"member": "Al₃Ti(110)", "rev-vdW-DF2": 1.16, "r²SCAN+rVV10": 1.28, "optB88-vdW": 1.17, "RPBE": 1.12}, {"member": "CoAl(110)", "rev-vdW-DF2": 0.61, "r²SCAN+rVV10": 0.44, "optB88-vdW": 0.65, "RPBE": 0.51}, {"member": "D0₂₃-ZrAl₃(110)", "rev-vdW-DF2": 0.88, "r²SCAN+rVV10": 0.99, "optB88-vdW": 0.87, "RPBE": 0.84}, {"member": "IrAl(110)", "rev-vdW-DF2": 0.99, "r²SCAN+rVV10": 0.93, "optB88-vdW": 1.06, "RPBE": 0.82}, {"member": "NiAl(100)", "rev-vdW-DF2": 0.84, "r²SCAN+rVV10": 0.98, "optB88-vdW": 0.84, "RPBE": 0.95}, {"member": "NiAl(110)", "rev-vdW-DF2": 1.09, "r²SCAN+rVV10": 1.1, "optB88-vdW": 1.11, "RPBE": 0.93}, {"member": "Ni₂Al₃(10-11)", "rev-vdW-DF2": 0.71, "r²SCAN+rVV10": 0.87, "optB88-vdW": 0.68, "RPBE": 0.73}, {"member": "RhAl(110)", "rev-vdW-DF2": 0.77, "r²SCAN+rVV10": 0.7, "optB88-vdW": 0.82, "RPBE": 0.62}, {"member": "RuAl(100)", "rev-vdW-DF2": 0.94, "r²SCAN+rVV10": 1.16, "optB88-vdW": 0.92, "RPBE": 0.98}, {"member": "RuAl(110)", "rev-vdW-DF2": 0.56, "r²SCAN+rVV10": 0.56, "optB88-vdW": 0.54, "RPBE": 0.27}, {"member": "γ-TiAl(110)", "rev-vdW-DF2": 1.17, "r²SCAN+rVV10": 1.26, "optB88-vdW": 1.15, "RPBE": 0.98}, {"member": "η₂-CuAl(001)", "rev-vdW-DF2": 1.24, "r²SCAN+rVV10": 1.43, "optB88-vdW": 1.23, "RPBE": 1.12}, {"member": "θ-CuAl₂(001)", "note": "The top moves an atom of the slab by 0.78 Å, so it doesn't simply lie on the face as that was cut.", "rev-vdW-DF2": 0.76, "r²SCAN+rVV10": 0.76, "optB88-vdW": 0.78, "RPBE": 0.85}, {"member": "θ-CuAl₂(101)", "note": "The top moves an atom of the slab by 0.82 Å, so it doesn't simply lie on the face as that was cut.", "rev-vdW-DF2": 0.39, "r²SCAN+rVV10": 0.49, "optB88-vdW": 0.38, "RPBE": 0.21}], "agreement": {"margin": 0.05, "all methods but RPBE": {"on_each_member's_sign": {"agree": 16, "disagree": 0}, "on_each_pair's_order": {"agree": 97, "disagree": 9, "too_close_to_tell": 14}}, "all methods": {"on_each_member's_sign": {"agree": 16, "disagree": 0}, "on_each_pair's_order": {"agree": 89, "disagree": 10, "too_close_to_tell": 21}}, "r²SCAN+rVV10 against rev-vdW-DF2": {"on_each_member's_sign": {"agree": 16, "disagree": 0}, "on_each_pair's_order": {"agree": 103, "disagree": 4, "too_close_to_tell": 13}, "mean_difference": 0.0638, "mean_absolute_difference_as_percent_of_the_mean_size": 11.7, "mean_absolute_difference_in_changes_between_members_as_percent_of_their_mean_size": 43.2}, "optB88-vdW against rev-vdW-DF2": {"on_each_member's_sign": {"agree": 16, "disagree": 0}, "on_each_pair's_order": {"agree": 104, "disagree": 0, "too_close_to_tell": 16}, "mean_difference": 0.00563, "mean_absolute_difference_as_percent_of_the_mean_size": 2.5, "mean_absolute_difference_in_changes_between_members_as_percent_of_their_mean_size": 11.2}, "RPBE against rev-vdW-DF2": {"on_each_member's_sign": {"agree": 16, "disagree": 0}, "on_each_pair's_order": {"agree": 95, "disagree": 3, "too_close_to_tell": 22}, "mean_difference": -0.0825, "mean_absolute_difference_as_percent_of_the_mean_size": 13.3, "mean_absolute_difference_in_changes_between_members_as_percent_of_their_mean_size": 46.4}}}]}